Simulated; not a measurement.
{"formula": "BaPbGeO4", "space_group": "P2_12_12_1", "property": "orbital make-up of the electronic states", "method": {"name": "r²SCAN, with Löwdin's projections of the states", "program": "our DFT code", "known_error": "In our tests on 61 crystals, our DFT code and VASP agreed within 0.05 eV on a centre and 1 point on a share nine times in ten, but another choice of orbitals often changes a share by 10 to 60% of itself, and typically moves a centre by 0.1 eV, or by 0.3 for an early metal's d and 0.7 for a metal's p."}, "notes": ["Our DFT code projects the states on free atoms' orbitals, made orthogonal by Löwdin's method, and our own script averages over energy, so counts and shares are approximate.", "A shell's centre is the mean energy of the middle 80% of its filled states, over all its element's atoms, and its marks are the means around their 10% and 90% points. Its count includes its share of the bonds, so a formally empty shell has one too.", "What a shell has below the lowest energy that is counted, as in the 2s bands of N, O and F, is left out, so its count can be short.", "Energies are from the valence-band top, and states are counted down to −12 eV, or −17 for Ba 5p, Pb 6s and Ge 4s. A shell may have gaps between its marks, so its centre is a mean and needn't be a level. Weight in a distant band can pull a mark far out, and the centre too.", "The shares of the highest filled and the lowest empty state are means over any states that are degenerate with them. Those within 0.3 eV can differ, since a flatter band nearby can outweigh that state.", "The rest of the states lies in shells that aren't named, such as most elements' outer s, or in no orbital, as between the atoms. Most metals' empty p shells aren't projected on, so their neighbours' counts and shares take in part of that weight.", "The empty d shell of Ba is projected on for the shares, and not for the counts.", "The d shell of Ba is wide enough to take in part of the neighbours' states, so its weight in the filled states can be too high.", "These states are calculated without spin–orbit coupling, which would split Ba 5p and Pb 6p.", "The remaining notes are on the crystal's structure and ground state.", "The gap in r²SCAN is typically 20 to 30% too narrow, by our tests.", "With spin–orbit coupling a gap in r²SCAN is usually too narrow, so it needn't be nearer the real one than the gap without."], "values": {"filled_shells": {"Ba 5p": {"electrons_per_atom": 5.9, "centre_eV": -10.31, "lower_mark_eV": -10.5, "upper_mark_eV": -9.0}, "Pb 6s": {"electrons_per_atom": 1.8, "centre_eV": -5.5, "lower_mark_eV": -7.4, "upper_mark_eV": -0.5}, "Pb 6p": {"electrons_per_atom": 1.1, "centre_eV": -2.26, "lower_mark_eV": -4.5, "upper_mark_eV": -0.6}, "Ge 4s": {"electrons_per_atom": 0.5, "centre_eV": -6.33, "lower_mark_eV": -8.9, "upper_mark_eV": -5.3}, "Ge 4p": {"electrons_per_atom": 1.0, "centre_eV": -3.42, "lower_mark_eV": -5.1, "upper_mark_eV": -2.4}, "O 2p": {"electrons_per_atom": 5.1, "centre_eV": -1.84, "lower_mark_eV": -5.0, "upper_mark_eV": -0.5}}, "shares_within_0.3_eV_of_the_valence_band_top_percent": {"O 2p": 79, "Pb 6s": 12, "Pb 6p": 5, "Ba 5d": 1, "the rest": 2}, "shares_within_0.3_eV_of_the_conduction_band_bottom_percent": {"Pb 6p": 57, "Ba 5d": 13, "O 2p": 11, "Ge 4s": 2, "Ge 4p": 1, "Pb 6s": 1, "the rest": 15}, "shares_of_the_highest_filled_state_percent": {"O 2p": 79, "Pb 6s": 13, "Pb 6p": 4, "Ba 5d": 1, "the rest": 2}, "shares_of_the_lowest_empty_state_percent": {"Pb 6p": 55, "Ba 5d": 12, "O 2p": 10, "Ge 4s": 2, "Ge 4p": 2, "Pb 6s": 1, "the rest": 18}}, "structure": {"cell": {"a": 6.23, "b": 7.69, "c": 10.209}, "sites": [["Ba", "4a", 0.0222, 0.2503, 0.2142], ["Pb", "4a", 0.0688, 0.4508, 0.5909], ["Ge", "4a", 0.0198, 0.958, 0.5902], ["O", "4a", 0.0636, 0.5496, 0.0603], ["O", "4a", 0.0885, 0.7388, 0.5553], ["O", "4a", 0.2, 0.4829, 0.801], ["O", "4a", 0.2434, 0.0482, 0.6662]], "relaxed_in": "r²SCAN", "starting_structure": "a calculated one from the Materials Project"}, "ground_state": {"method": "r²SCAN", "program": "our DFT code", "energy_above_hull_meV_per_atom": 0, "magnetic_order": "none"}, "notes_on_the_results": {"notes": ["The highest energy at which Ba 5p holds most of the states is −10.05 eV, and the next band begins 2.45 eV above that."]}, "run_times": {"this_property": ["Our DFT code, r²SCAN single point with density of states, 2 runs (28 atoms, 48 k-points, 432-point k-mesh for the density of states): 2.3 to 3.0 min each on 16 vCPUs (AMD EPYC).", "Of these, the runs added for the analysis of the shells (methods run: r²SCAN) used 48 vCPU-minutes.", "Of these, the runs added for the analysis of the band edges (methods run: r²SCAN) used 36 vCPU-minutes.", "A calculation may also rest on runs that weren't added for it."]}}